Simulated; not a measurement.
{"formula": "Cs2NaZrCl6", "space_group": "Fm-3m", "property": "effective masses", "method": {"name": "r²SCAN+rVV10 without spin–orbit coupling or phonons, as the bare bands' conductivity masses, averaged over each edge's carriers at 300 K", "program": "The DFT code and BoltzTraP2 26.3.1", "known_error": "We have no test on magnets or on bands as narrow as its holes', whose masses depend strongly on the functional, and whose real carriers often hop as small polarons."}, "notes": ["The distance to the next band is the least at one k-point, among the states within 0.1 eV of the edge.", "The masses are averaged over magnetic domains.", "A density-of-states mass is that of one band with both spins which would hold as many carriers.", "The moments are held in their order, which a real crystal may have lost at 300 K. Another order, even of nearly the same energy, can halve or double a heavy mass.", "Coordinates of k are in the reciprocal axes of the conventional cell.", "The remaining notes are on the crystal's structure and ground state.", "Without a U, the gap in r²SCAN+rVV10 of a compound with moments on an open d shell can be several times too narrow.", "r²SCAN+rVV10 can choose the wrong magnetic order, or give one to a crystal that really has none."], "caution": "Some of these results are doubtful; see the notes after them.", "structure": {"cell": {"a": 10.497}, "sites": [["Cs", "8c", 0.25, 0.25, 0.25], ["Na", "4a", 0, 0, 0], ["Zr", "4b", 0.5, 0.5, 0.5], ["Cl", "24e", 0.2577, 0, 0]], "relaxed_in": "r²SCAN+rVV10", "starting_structure": "a calculated one from the Alexandria database"}, "values": {"electron_mass_mₑ": 2.7, "electron_density_of_states_mass_mₑ": 2.6, "effective_density_of_conduction_states_at_300_K_per_cm3": 1e+20, "conduction_bottom_at": "Γ", "distance_to_the_next_conduction_band_of_its_spin_eV": 0.0, "distance_to_the_conduction_bottom_of_the_other_spin_eV": 0.38, "hole_mass_mₑ": 8.2, "hole_density_of_states_mass_mₑ": 9.0, "effective_density_of_valence_states_at_300_K_per_cm3": 6.8e+20, "valence_top_at": "near k = (0.94, 0.49, 0.05)", "distance_to_the_next_valence_band_of_its_spin_eV": "over 3", "distance_to_the_valence_top_of_the_other_spin_eV": "over 3"}, "ground_state": {"method": "r²SCAN+rVV10", "program": "dft", "energy_above_hull_meV_per_atom": 16, "magnetic_order": "ferromagnetic", "kind_of_order_is_decided_in_this_method": false}, "notes_on_the_results": {"notes": ["Two bands of one spin meet at the conduction bottom, to within 5 meV.", "Holes, whose edge lies at a point near k = (0.94, 0.49, 0.05): 8.17 mₑ in all directions. Their density-of-states mass, that of one band with both spins which would hold as many carriers as all their valleys do, is 9.01 mₑ. At the edge's own wavevector, the next band of its spin lies 4.30 eV lower. Among the states within 0.1 eV of the edge, that vertical distance falls to about 3.97 eV. The other spin's edge lies about 4.04 eV lower.", "The gap of these bands, 0.42 eV, is well under HSE06's, 1.46, so their edges may be other states than the real ones, or have other shapes.", "The remaining notes are on the crystal's structure and ground state.", "The magnetic order is undecided, since the lowest states are too close to rank with confidence.", "A distortion to a lower symmetry strains the crystal by up to 1.7% and shifts atoms by up to 0.04 Å, which is averaged out in the structure that is given."]}, "run_times": {"this_property": ["r²SCAN+rVV10 single point with band energies, 5 runs (10 atoms, 5×5×5 k-mesh, spin-polarised): from 12 s (bands at 32 k-points) to 34 s (bands at 320 k-points) on 16 vCPUs (Intel Xeon), summing to 1.8 min.", "r²SCAN+rVV10 single point with band energies (10 atoms, 5×5×5 k-mesh, bands at 1 k-point, spin-polarised): 14 s on 4 vCPUs (Intel Xeon).", "BoltzTraP2, band interpolation and Boltzmann transport (10 atoms, 5 bands, 250 irreducible k-points): 4 s on 4 vCPUs (AMD EPYC).", "Together these used 29 vCPU-minutes."]}}